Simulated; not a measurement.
{"step": "SiH2N(CH3)2* → SiHN(CH3)2* + H*", "face": "Mo(111)", "about": "Part of a network of reactions for the thermal atomic layer deposition of Mo on itself. The slab was cut from the crystal at rev-vdW-DF2's lattice (a = 3.149 Å), and is 9.7 Å thick, with its lowest 50% of atoms held. In rev-vdW-DF2 its surface energy is 8% above that of the lowest face that was tried, (110). In rev-vdW-DF2's tests of this slab with Cl, CO and an adatom, a finer k-mesh than the energies' moved an energy of adsorption by up to 0.03 eV (1.5%), a wider cell (where the site was the same) by 0.010 eV (0.6%), and more held layers by 0.06 eV (3.7%), where the percentages are of those energies' mean size.", "method": "Plane-wave PAW DFT in our DFT code. rev-vdW-DF2 made the structures and vibrations, from starts that learned potentials proposed, and r²SCAN+rVV10, optB88-vdW and RPBE are single points on those structures. optB88-vdW is close kin to rev-vdW-DF2, so their agreement shows little, and RPBE has no dispersion, so it binds large fragments too weakly. A star marks what is adsorbed. Each fragment is alone in its cell on a clean face, where a film that grows is crowded and rough. Energies are electronic, with no zero-point energy unless they say so. The slab is Mo84, with its lowest 42 atoms held, in a cell of 1.20 nm² by 27.5 Å, with a dipole correction. Its k-mesh is 2×2 shifted for structures and 3×3 shifted for energies, which are extrapolated from a Gaussian smearing of 0.2 eV. Each energy had a search for lower electronic states. rev-vdW-DF2's also tested for a magnet, and the other methods have spin only where it found one. Wavenumbers are with the slab held still, so by the reduced mass the stretch of a bond to one of its atoms is too low, by up to about half where that atom is much the lighter. Reactants and products are each at their lowest found, and apart, from runs that aren't among those timed here. Atoms count as bonded within 1.22 times the sum of their covalent radii plus 0.1 Å, and hollows of different stacking aren't told apart.", "search": "The learned potential PET-MAD began 18 scans and 40 guesses with the bonds half made, and refined the lowest, which it also tried at 24 other places. Another learned potential climbed from 32 copies of the lowest tops. DFT tried 1 of the lowest paths, and a lower one may exist. Moves between sites and conformers are taken to be faster than the step. One calculator jumped between all these structures, which is the likely cause of any warning on its trajectory's energy.", "known_errors": ["Against 15 barriers of small molecules on Ru, Rh, Ir and NiAl, derived from measurements (three are those of functionals that match molecular beams, one of them RPBE), the mean absolute error was 0.41 eV (46% of the mean size) in rev-vdW-DF2, 0.50 (55%) in r²SCAN+rVV10, 0.35 (39%) in optB88-vdW and 0.16 (18%) in RPBE. On average rev-vdW-DF2 put the 7 from the gas 0.56 eV (77%) too low, the 5 splittings on the surface 0.29 eV (31%) too low and the 3 recombinations 0.28 eV (22%) too high. In rev-vdW-DF2, 29 differences between them of over 0.2 eV (0.87 on average) were 58% off, and 86% had the right sign. So rev-vdW-DF2 missed our pass mark (0.2 eV and 25%, with differences under 50% off and 85% right in sign). RPBE met it. Trends between faces are barely tested. No measured case had a halogen, a precursor or a large ligand, or was on Mo or a silicide.", "A random 162 steps were searched again on PET-MAD alone, about three times as hard and from another seed. In rev-vdW-DF2 its top was over 0.1 eV lower (about 14% of a typical barrier) in 24, and that much higher in 11. Only 10 of the lower ones were converged saddles that lead to the products, and those were at most 0.5 eV lower.", "As a test of the program alone, VASP made r²SCAN+rVV10 single points on the same structures for 1099 steps of smaller fragments without spin. Its barriers differed from our DFT code's by a mean 0.004 eV (0.6% of their mean size), and by at most 0.03."], "outcome": "The top is a saddle that was converged on DFT's forces, with a negative curvature along its mode. DFT relaxations from its two sides gave the structures before and after it. Those could stop at 0.05 eV/Å, so either may be a shelf and no true minimum.", "top_above_the_reactants_eV": {"rev-vdW-DF2": 0.25, "r²SCAN+rVV10": 0.27, "optB88-vdW": 0.28, "RPBE": 0.23, "range": "0.05 eV, 19% of their mean size (0.03 eV without RPBE)"}, "reaction_energy_eV": {"rev-vdW-DF2": -0.18, "r²SCAN+rVV10": -0.2, "optB88-vdW": -0.18, "RPBE": -0.21, "range": "0.03 eV, 16% of their mean size (0.02 eV without RPBE)", "signs": "agree"}, "rates": {"about": "By transition-state theory, at kT/h over the highest in free energy of the top and the two sides, with no tunnelling, diffusion or count of equivalent paths. Where two fragments meet, a constant is per site, and is to be multiplied by both coverages. The adsorbate's atoms vibrate harmonically on a rigid slab, with imaginary modes and those under 50 cm⁻¹ raised to that, which understates the entropy of what is loosely bound.", "°C": [200, 300, 400], "forward": {"rev-vdW-DF2_zero_point_change_to_the_top_eV": -0.06, "rev-vdW-DF2_prefactor_over_the_top_at_300_°C_per_s": "1.2e+13", "log10_rate_constant_per_s": {"rev-vdW-DF2": [10.9, 11.4, 11.7], "r²SCAN+rVV10": [10.8, 11.3, 11.6], "optB88-vdW": [10.7, 11.2, 11.5], "RPBE": [11.2, 11.5, 11.8], "range": [0.5, 0.3, 0.3], "range_without_RPBE": [0.2, 0.2, 0.2]}}, "backward": {"rev-vdW-DF2_zero_point_change_to_the_top_eV": -0.01, "rev-vdW-DF2_prefactor_over_the_top_at_300_°C_per_s": "6.4e+12", "log10_rate_constant_per_s": {"rev-vdW-DF2": [8.3, 9.1, 9.7], "r²SCAN+rVV10": [7.9, 8.8, 9.4], "optB88-vdW": [8.0, 8.9, 9.5], "RPBE": [8.2, 9.0, 9.6], "range": [0.4, 0.3, 0.3], "range_without_RPBE": [0.4, 0.3, 0.3]}}}, "in_rev-vdW-DF2": {"apart": {"SiH2N(CH3)2*": "N to 1 Mo; Si to 7 Mo; H to 1 Mo (×2)", "SiHN(CH3)2*": "N to 1 Mo; Si to 7 Mo; H to 1 Mo", "H*": "H to 2 Mo"}, "along_the_path": {"before": {"eV_against_the_top_on_the_structures_mesh": -0.25, "parting_Si10–H12_Å": 1.66, "bonded": "N to 1 Mo; Si to 7 Mo; H to 1 Mo (×2)"}, "top": {"eV_against_the_top_on_the_structures_mesh": 0.0, "parting_Si10–H12_Å": 1.88, "bonded": "N to 1 Mo; Si to 7 Mo; H to 1 Mo (×2)"}, "after": {"eV_against_the_top_on_the_structures_mesh": -0.39, "parting_Si10–H12_Å": 3.71, "bonded": "N to 1 Mo; Si to 7 Mo; H to 1 Mo; H to 3 Mo"}}, "at_the_top": {"bonds_to_the_slab_Å": {"N5–Mo(s)": [2.33], "Si10–Mo(s)": [2.48, 2.62, 2.69, 2.75, 3.0, 3.01, 3.07], "H11–Mo(s)": [1.91], "H12–Mo(s)": [1.87]}, "own_bonds_Å": {"C1–N5": 1.48, "N5–C6": 1.48, "N5–Si10": 1.85, "Si10–H11": 1.66, "Si10–H12": 1.88}, "bader_charge_e": -0.75, "bader_charges_e": {"C1": 0.29, "N5": -1.37, "C6": 0.3, "Si10": 1.03}, "work_function_eV": {"clean": 4.27, "with_it": 3.83}, "d_band_centre_of_the_bonded_atoms_when_clean_eV": -0.17, "largest_move_of_a_slab_atom_Å": 0.17, "wavenumbers_cm-1": "554i 84 106 133 177 195 217 231 267 324 379 406 551 592 768 894 1015 1074 1104 1130 1206 1236 1299 1379 1400 1405 1414 1429 1432 1447 2891 2897 2959 2963 2980 2984", "structure_Å": "C1 0.00 0.00 2.91; H2 -0.67 -0.81 3.24; H3 0.82 -0.44 2.33; H4 0.41 0.50 3.80; N5 -0.75 0.96 2.08; C6 -1.81 1.60 2.89; H7 -2.32 2.37 2.30; H8 -2.55 0.85 3.21; H9 -1.36 2.06 3.79; Si10 0.19 2.01 0.88; H11 1.65 1.77 1.64; H12 0.67 3.78 1.26; Mo(s) -1.51 0.00 0.10; Mo(s) 0.19 1.95 -1.60; Mo(s) 1.90 3.93 -0.67; Mo(s) -2.34 2.44 -0.69; Mo(s) 1.01 -0.49 -0.71; Mo(s) -0.64 4.35 0.05; Mo(s) 2.69 1.44 0.07"}}, "run_times": ["a search for a fragment's poses with the learned potential PET-MAD (96 atoms): 471 s on 16 vCPUs (AMD EPYC).", "a search for a step's saddles with the learned potential PET-MAD (96 atoms): 1,342 s on 16 vCPUs (AMD EPYC).", "rev-vdW-DF2 search for a saddle and its ends in our DFT code, with the learned potential PET-MAD choosing the steps (96 atoms): 607 s on 16 vCPUs (AMD EPYC).", "rev-vdW-DF2 relaxation of a slab in our DFT code (84 atoms): 71 s on 16 vCPUs (Intel Xeon).", "rev-vdW-DF2 single point on a slab in our DFT code, with a search for lower electronic states, 3 runs (84 to 96 atoms): 73 to 998 s each on 16 vCPUs (AMD EPYC, Intel Xeon).", "r²SCAN+rVV10 single point on a slab in our DFT code, with a search for lower electronic states, 2 runs (84 to 96 atoms): 220 to 604 s each on 16 vCPUs (AMD EPYC, Intel Xeon).", "optB88-vdW single point on a slab in our DFT code, with a search for lower electronic states, 2 runs (84 to 96 atoms): 70 to 188 s each on 16 vCPUs (AMD EPYC, Intel Xeon).", "RPBE single point on a slab in our DFT code, with a search for lower electronic states, 2 runs (84 to 96 atoms): 80 to 104 s each on 16 vCPUs (AMD EPYC, Intel Xeon).", "searches for saddles and their ends with a learned potential, and not DFT (96 atoms): 40 s on one shared H100.", "rev-vdW-DF2 force constants of an adsorbate by finite differences in our DFT code, 2 runs (96 atoms): 769 to 831 s each on 16 vCPUs (AMD EPYC)."]}